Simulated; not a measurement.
{"formula": "Sr2BiMnS5", "space_group": "Cmc2_1", "property": "electric field gradients and quadrupole couplings", "method": {"name": "r²SCAN", "program": "dft", "known_error": "In our tests on 74 crystals, none a known magnet or with a U, 83 quadrupole couplings lay typically 10% from the measured ones, but small ones can be far off, and in four salts with nearly degenerate d orbitals Fe's Mössbauer splittings were mostly 1.6 to 3 times too large."}, "notes": ["The gradients are for atoms at rest. Vzz is the tensor's principal value of largest size. A coupling is the size of eQVzz/h, for the isotope's tabulated quadrupole moment Q (Stone, IAEA, INDC(NDS)-0833, 2021, and for Bi arXiv:2503.19488). A site's number counts its element's sites in the structure's order. The gradients are calculated with harder PAW data than usual, which can change the gradients at elements other than Bi by about a tenth.", "Spin–orbit coupling is left out, which can move the gradients at and beside Bi. In our tests it moved some heavy elements' by next to nothing, and Bi's in Bi₂Se₃ by over half.", "The gradients are those of the magnetic state, whose order, uneven filling of the orbitals or slight distortion can give a site a gradient or an asymmetry that the structure's symmetry forbids. Where it makes a site's atoms differ, the largest is given. An NQR line leaves out the hyperfine field of that order, which would split it.", "The remaining notes are on the crystal's structure and ground state.", "Without spin–orbit coupling, the gap in r²SCAN of a compound of Pb, Bi or Po can be far wider than the real one, as it is in PbTe and Bi₂Te₃.", "r²SCAN can choose the wrong magnetic order, or give one to a crystal that really has none."], "caution": "Some of these results are doubtful; see the notes after them.", "values": {"sites": {"Sr1": {"Vzz_1e21_V_per_m2": -1.18, "asymmetry": 0.23, "isotope": "87Sr", "quadrupole_coupling_size_MHz": 8.68, "highest_NQR_line_MHz": 1.44}, "Sr2": {"Vzz_1e21_V_per_m2": -2.83, "asymmetry": 0.84, "isotope": "87Sr", "quadrupole_coupling_size_MHz": 20.9, "highest_NQR_line_MHz": 3.27}, "Bi": {"Vzz_1e21_V_per_m2": -28.9, "asymmetry": 0.07, "Vzz_axis": "towards a neighbouring S", "isotope": "209Bi", "quadrupole_coupling_size_MHz": 295, "highest_NQR_line_MHz": 49.2}, "Mn": {"Vzz_1e21_V_per_m2": 8.74, "asymmetry": 0.56, "isotope": "55Mn", "quadrupole_coupling_size_MHz": 69.7, "highest_NQR_line_MHz": 19.8}, "S1": {"Vzz_1e21_V_per_m2": -3.16, "asymmetry": 0.64, "isotope": "33S", "quadrupole_coupling_size_MHz": 5.31, "highest_NQR_line_MHz": 2.83}, "S2": {"Vzz_1e21_V_per_m2": -6.96, "asymmetry": 0.39, "isotope": "33S", "quadrupole_coupling_size_MHz": 11.7, "highest_NQR_line_MHz": 5.99}, "S3": {"Vzz_1e21_V_per_m2": 2.76, "asymmetry": 0.12, "isotope": "33S", "quadrupole_coupling_size_MHz": 4.62, "highest_NQR_line_MHz": 2.32}, "S4": {"Vzz_1e21_V_per_m2": 9.53, "asymmetry": 0.15, "isotope": "33S", "quadrupole_coupling_size_MHz": 16.0, "highest_NQR_line_MHz": 8.03}, "S5": {"Vzz_1e21_V_per_m2": 11.9, "asymmetry": 0.05, "isotope": "33S", "quadrupole_coupling_size_MHz": 20.0, "highest_NQR_line_MHz": 10.0}}}, "structure": {"cell": {"a": 4.078, "b": 17.623, "c": 12.316}, "sites": [["Sr", "4a", 0, 0.1162, 0], ["Sr", "4a", 0, 0.1253, 0.3491], ["Bi", "4a", 0, 0.1978, 0.6526], ["Mn", "4a", 0, 0.4538, 0.2583], ["S", "4a", 0, 0.0152, 0.6784], ["S", "4a", 0, 0.2942, 1.0001], ["S", "4a", 0, 0.3278, 0.3187], ["S", "4a", 0, 0.3436, 0.6739], ["S", "4a", 0, 0.4948, 0.9222]], "relaxed_in": "r²SCAN", "starting_structure": "a calculated one from the Alexandria database"}, "ground_state": {"method": "r²SCAN", "program": "dft", "energy_above_hull_meV_per_atom": 50, "magnetic_order": "antiferromagnetic"}, "notes_on_the_results": {"notes": ["Among the atoms of Bi, Vzz lies along 2 different directions.", "By Löwdin's projections, Bi's p orbital along the axis of Vzz holds 0.76 electrons, and the two across it 0.71 each on average. These counts move charge from anions to cations, so they compare only between sites with like neighbours, and to about 0.03 electron. In our tests an imbalance of under 0.2 electron followed the gradient poorly.", "Where the asymmetry is near 1, Vzz's sign and axis say little.", "The remaining notes are on the crystal's structure and ground state.", "Against the structure on which the magnetic orders were first compared, the lowest one's relaxation shifts atoms by up to 0.09 Å.", "The ground state's band edges weren't searched for again with spin–orbit coupling, so its gap with that may be too wide."]}, "run_times": {"this_property": ["r²SCAN single point with electric field gradients (36 atoms, 96 k-points, spin-polarised, 800 eV cutoff): 9.0 min on 16 vCPUs (AMD EPYC).", "r²SCAN single point (36 atoms, 96 k-points, spin-polarised): 3.5 min on 16 vCPUs (AMD EPYC).", "Together these used 3.3 vCPU-hours."]}}